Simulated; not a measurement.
{"formula": "CaSi6N8", "space_group": "Imm2", "property": "large polarons", "method": {"name": "r²SCAN, by Fröhlich's model and Feynman's solution of it, from the band masses, the Born charges and the vibrations at Γ", "program": "dft", "known_error": "In our tests on six simple semiconductors and halides, the electrons' coupling lay within 20% of the value that follows from measurements in five (listed by Devreese, arXiv:cond-mat/0004497) and was half of it in CuCl (whose measured phonon we took from memory), and holes, edges of d or f bands and compounds of Pb, Bi or Po weren't tested."}, "notes": ["Masses are in electron masses, at the polar phonons' energy from each band edge, and α is the Fröhlich coupling. The model leaves out short-range forces, which can trap a carrier whatever its α.", "Here k is in the reciprocal vectors of the cell that is given.", "The remaining notes are on the crystal's structure and ground state.", "The gap in r²SCAN is typically 20 to 30% too narrow, by our tests."], "caution": "Some of these results are doubtful; see the notes after them.", "values": {"electron_frohlich_coupling": null, "electron_polaron_binding_meV": null, "electron_polaron_mass_m_e": null, "hole_frohlich_coupling": null, "hole_polaron_binding_meV": null, "hole_polaron_mass_m_e": null, "mean_longitudinal_polar_phonon_meV": null}, "structure": {"cell": {"a": 7.905, "b": 9.228, "c": 4.811}, "sites": [["Ca", "2a", 0, 0, 0], ["Si", "4d", 0, 0.3723, 0.4397], ["Si", "8e", 0.2025, 0.3386, 0.9307], ["N", "4c", 0.2112, 0, 0.3553], ["N", "4d", 0, 0.3154, 0.7854], ["N", "8e", 0.1803, 0.3016, 0.2839]], "relaxed_in": "r²SCAN", "starting_structure": "a guess, made by putting other elements into another crystal's structure, and relaxing or resizing it with learned potentials"}, "ground_state": {"method": "r²SCAN", "program": "dft", "energy_above_hull_meV_per_atom": 43, "magnetic_order": "none"}, "notes_on_the_results": {"notes": ["A polar vibration is so soft that the coupling depends on small errors in the forces. The lowest polar one lies at 26 cm⁻¹, and its kinetic energy is 86% Ca. Adding (2.5 meV)² to the square of each vibration's energy changes the coupling by more than our limit of 8%.", "ε∞ is 4.26 and ε₀ is too large to be sure of, and 1/ε∞ − 1/ε₀, as a mean over directions, is 0.200. The longitudinal polar modes that screen most lie between 7 and 139 meV. One mean stands for them only roughly. Of all this, only ε∞ counts as a value.", "Electrons, at the zone-boundary point k = (0, 1, 0): the conductivity mass is 1.5, and α uses ⟨√m⟩² = 1.7. Summed over the polar modes, α is 5.91, and with a mean phonon of 36 meV the length √(ħ/2mω) is 7.8 Å. The polaron is bound by 239 meV, and its mass is 39. With the band's anisotropy, the coupling is taken to add to the polaron's mass as α = 7.75 would in a round band. By direction and band, the masses run from about 0.78 to 5.0 or more, so one mass stands for them only roughly. The polaron's binding and mass are unsure, since so strongly coupled a carrier may well trap itself and hop, which a large polaron's model doesn't describe. None of these numbers for the electrons counts as a value, since they rest on that soft vibration.", "Holes, at the zone-boundary point k = (0.5, 0, 0.5): the conductivity mass is 1.5, and α uses ⟨√m⟩² = 1.8. Summed over the polar modes, α is 6.29, and with a mean phonon of 35 meV the length √(ħ/2mω) is 7.8 Å. The polaron is bound by 251 meV, and its mass is 29. With the band's anisotropy, the coupling is taken to add to the polaron's mass as α = 7.35 would in a round band. By direction and band, the masses run from about 0.79 to 4.0 or more, so one mass stands for them only roughly. The polaron's binding and mass are unsure, since so strongly coupled a carrier may well trap itself and hop, which a large polaron's model doesn't describe. Another valley at the zone-boundary point k = (0.5, 0.5, 0), 0.08 eV further from the gap, is left out. None of these numbers for the holes counts as a value, since they rest on that soft vibration."]}, "run_times": {"this_property": ["r²SCAN DFPT Γ-point phonons, permittivity and Born charges with their ground state (15 atoms, 72 k-points, further k-points of its own for the field's response): 13 s on 16 vCPUs (AMD EPYC).", "r²SCAN single point with band energies, 4 runs (15 atoms, 72 k-points): from 11 s (bands at 5 k-points) to 39 s (bands at 56 k-points) on 4 vCPUs (Intel Xeon), summing to 80 s.", "r²SCAN single point with band energies (15 atoms, 72 k-points, bands at 105 k-points): 17 s on 16 vCPUs (Intel Xeon).", "Together these used 13 vCPU-minutes."]}}